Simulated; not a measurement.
{"formula": "Li4CuP6O18", "space_group": "P1", "property": "Bader charges", "method": {"name": "r²SCAN+U (U = 3 eV on Cu), with Bader's analysis of the density", "program": "our DFT code", "known_error": "In our tests on over 100 crystals, our DFT code's and VASP's mean charges of an element differed by 0.01 e in the median, and by about 0.3 e at most, in perchlorates, where our DFT code's match a calculation with all the electrons."}, "notes": ["Sites are numbered by element in the order of the structure's list, and are given only where an element's atoms differ by 0.05 e or more.", "A Bader charge is not an oxidation state: in a salt it's usually smaller, and in an alloy it also counts how the atoms share the space.", "Our own script averages the atoms' charges, and gives any maximum of the density on a bond between two like atoms of a non-metal or metalloid to those atoms.", "The remaining notes are on the crystal's structure and ground state.", "In our tests on ten oxides and oxychlorides of divalent Cu, the gap in r²SCAN with a U missed measured ones by 0.4 eV on average, and was from 1.0 too narrow to 0.4 too wide.", "r²SCAN+U can choose the wrong magnetic order, or give one to a crystal that really has none."], "caution": "The crystal's structure or ground state is in some doubt; see the notes after the results.", "values": {"mean_charges_e": {"Li": 0.92, "Cu": 1.35, "P": 3.87, "O": -1.57}, "charges_of_unlike_sites_e": {"O1": -1.59, "O2": -1.48, "O3": -1.6, "O4": -1.51, "O5": -1.51, "O6": -1.58, "O7": -1.6, "O8": -1.62, "O9": -1.61, "O10": -1.48, "O11": -1.6, "O12": -1.59, "O13": -1.58, "O14": -1.59, "O15": -1.55, "O16": -1.59, "O17": -1.56, "O18": -1.58}, "mean_basin_volumes_Å3": {"Li": 3.4, "Cu": 12.1, "P": 2.9, "O": 17.6}}, "structure": {"cell": {"a": 7.273, "b": 7.503, "c": 8.052, "alpha": 100.55, "beta": 111.88, "gamma": 97.67}, "sites": [["Li", "1a", 0, 0, 0], ["Li", "1a", 0.0227, 0.7363, 0.2797], ["Li", "1a", 0.4887, 0.1087, 0.3372], ["Li", "1a", 0.7033, 0.0014, 0.6572], ["Cu", "1a", 0.2161, 0.6064, 0.5967], ["P", "1a", 0.172, 0.6423, 0.9756], ["P", "1a", 0.17, 0.0007, 0.7026], ["P", "1a", 0.2412, 0.4091, 0.2227], ["P", "1a", 0.4608, 0.3052, 0.7108], ["P", "1a", 0.569, 0.7069, 0.2702], ["P", "1a", 0.5917, 0.1171, 0.9946], ["O", "1a", 0.083, 0.7733, 0.0701], ["O", "1a", 0.0988, 0.6087, 0.7712], ["O", "1a", 0.1359, 0.4423, 0.0199], ["O", "1a", 0.1499, 0.5179, 0.3371], ["O", "1a", 0.1654, 0.8465, 0.5504], ["O", "1a", 0.2226, 0.2067, 0.2061], ["O", "1a", 0.2325, 0.192, 0.6571], ["O", "1a", 0.3562, 0.003, 0.8873], ["O", "1a", 0.4129, 0.7015, 0.063], ["O", "1a", 0.4422, 0.4976, 0.6966], ["O", "1a", 0.473, 0.5073, 0.2904], ["O", "1a", 0.5434, 0.8596, 0.4016], ["O", "1a", 0.5574, 0.2026, 0.6023], ["O", "1a", 0.5694, 0.3069, 0.9245], ["O", "1a", 0.6414, 0.1553, 0.1938], ["O", "1a", 0.7176, 0.0209, 0.9141], ["O", "1a", 0.767, 0.698, 0.2664], ["O", "1a", 0.9886, 1.0011, 0.7446]], "relaxed_in": "r²SCAN+U (U = 3 eV on Cu)", "starting_structure": "a calculated one from the Alexandria database"}, "ground_state": {"method": "r²SCAN+U", "program": "our DFT code", "energy_above_hull_meV_per_atom": 37, "magnetic_order": "ferromagnetic", "kind_of_order_is_decided_in_this_method": false}, "notes_on_the_results": {"notes": ["The basins leave out 8% of the cell, where the density is under 0.001 electrons per bohr³.", "The remaining notes are on the crystal's structure and ground state.", "The crystal's relaxation moved far from the starting structure.", "The magnetic order is undecided, since the lowest states are too close to rank with confidence. The spins lie 7.3 Å or more apart and hardly couple, so they would be paramagnetic at all but the lowest temperatures."]}, "run_times": {"this_property": ["Our DFT code, r²SCAN+U single point with Bader charges (29 atoms, 120 k-points, spin-polarised): 3.1 min on 16 vCPUs (Intel Xeon)."]}}